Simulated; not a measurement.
{"formula": "La2NCl3", "space_group": "Ibam", "property": "spin–orbit splittings at the band edges", "method": {"name": "r²SCAN with spin–orbit coupling", "program": "dft", "known_error": "In our tests on 11 semiconductors with no atom heavier than tellurium, r²SCAN's split-off energies were typically 5% under the measured ones (in Carrier and Wei, arXiv:cond-mat/0403409), while its gaps are usually too narrow, and its spin splittings have had only one test against measurement (Sakano et al., arXiv:1205.3005)."}, "notes": ["The bands, and so the gap, were made self-consistent with spin–orbit coupling, with no atom moved.", "The crystal has an inversion, which with time reversal keeps every level twofold, so no band's spins are split.", "The remaining notes are on the crystal's structure and ground state.", "The gap of a halide in r²SCAN is typically 25 to 35% too narrow, by our tests."], "caution": "The crystal's structure or ground state is in some doubt; see the notes after the results.", "values": {"r²SCAN_gap_without_the_coupling_eV": 3.77, "r²SCAN_gap_with_the_coupling_eV": 3.76, "valence_top_at": "Γ", "conduction_bottom_at": "Γ", "valence_spin_splitting_meV": 0, "valence_spin_splitting_coefficient_α_eV_Å": 0, "conduction_spin_splitting_meV": 0, "conduction_spin_splitting_coefficient_α_eV_Å": 0}, "structure": {"cell": {"a": 6.946, "b": 13.829, "c": 6.171}, "sites": [["La", "8j", 0.177, 0.0937, 0], ["N", "4a", 0, 0, 0.25], ["Cl", "4b", 0.5, 0, 0.25], ["Cl", "8j", 0.1886, 0.8031, 0]], "relaxed_in": "r²SCAN", "starting_structure": "a calculated one from the Materials Project"}, "ground_state": {"method": "r²SCAN", "program": "dft", "energy_above_hull_meV_per_atom": 0, "magnetic_order": "none"}, "notes_on_the_results": {"notes": ["Without the coupling, neither edge is a threefold level that lies clear of the other bands, so no split-off energy is given.", "The remaining notes are on the crystal's structure and ground state.", "Learned potentials relaxed some other structures of this formula and put them higher, and DFT didn't calculate them, so one may still be lower."]}, "run_times": {"this_property": ["r²SCAN+SOC single point with band energies (12 atoms, 32 k-points, with a search for the band edges over many further k-points): 12 s on 16 vCPUs (AMD EPYC)."]}}